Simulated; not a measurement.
{"formula": "RhAsP", "space_group": "P2_1", "property": "orbital make-up of the electronic states", "method": {"name": "r²SCAN, with Löwdin's projections of the states", "program": "our DFT code", "known_error": "In our tests on 61 crystals, our DFT code and VASP agreed within 0.05 eV on a centre and 1 point on a share nine times in ten, but another choice of orbitals often changes a share by 10 to 60% of itself, and typically moves a centre by 0.1 eV, or by 0.3 for an early metal's d and 0.7 for a metal's p."}, "notes": ["Our DFT code projects the states on free atoms' orbitals, made orthogonal by Löwdin's method, and our own script averages over energy, so counts and shares are approximate.", "A shell's centre is the mean energy of the middle 80% of its filled states, over all its element's atoms, and its marks are the means around their 10% and 90% points. Its count includes its share of the bonds, so a formally empty shell has one too.", "Energies are from the valence-band top, and states are counted down to −12 eV, or −17 for As 4s, As 4p and P 3p. A shell may have gaps between its marks, so its centre is a mean and needn't be a level. Weight in a distant band can pull a mark far out, and the centre too.", "The shares of the highest filled and the lowest empty state are means over any states that are degenerate with them. Those within 0.3 eV can differ, since a flatter band nearby can outweigh that state.", "The rest of the states lies in shells that aren't named, such as most elements' outer s, or in no orbital, as between the atoms. Most metals' empty p shells aren't projected on, so their neighbours' counts and shares take in part of that weight."], "caution": "The crystal's structure or ground state is in some doubt; see the notes after the results.", "values": {"filled_shells": {"Rh 4d": {"electrons_per_atom": 8.1, "centre_eV": -3.4, "lower_mark_eV": -5.9, "upper_mark_eV": -1.6}, "As 4s": {"electrons_per_atom": 1.7, "centre_eV": -11.2, "lower_mark_eV": -13.4, "upper_mark_eV": -5.7}, "As 4p": {"electrons_per_atom": 3.3, "centre_eV": -3.71, "lower_mark_eV": -7.8, "upper_mark_eV": -1.0}, "P 3p": {"electrons_per_atom": 3.4, "centre_eV": -3.88, "lower_mark_eV": -7.5, "upper_mark_eV": -1.1}}, "shares_within_0.3_eV_of_the_valence_band_top_percent": {"As 4p": 41, "P 3p": 36, "Rh 4d": 15, "As 4s": 1, "the rest": 7}, "shares_within_0.3_eV_of_the_conduction_band_bottom_percent": {"Rh 4d": 43, "As 4p": 28, "P 3p": 19, "As 4s": 3, "the rest": 6}, "shares_of_the_highest_filled_state_percent": {"P 3p": 36, "As 4p": 35, "Rh 4d": 18, "As 4s": 1, "the rest": 10}, "shares_of_the_lowest_empty_state_percent": {"Rh 4d": 43, "As 4p": 27, "P 3p": 23, "As 4s": 1, "the rest": 6}}, "structure": {"cell": {"a": 5.934, "b": 5.954, "c": 6.023, "beta": 113.5}, "sites": [["Rh", "2a", 0.22, 0, 0.4701], ["Rh", "2a", 0.2364, 0.5025, 0.9526], ["As", "2a", 0.1641, 0.8805, 0.0642], ["As", "2a", 0.3391, 0.3814, 0.3849], ["P", "2a", 0.1619, 0.6327, 0.5682], ["P", "2a", 0.3443, 0.129, 0.8802]], "relaxed_in": "r²SCAN", "starting_structure": "a calculated one from the Alexandria database"}, "ground_state": {"method": "r²SCAN", "program": "our DFT code", "energy_above_hull_meV_per_atom": 12, "magnetic_order": "none"}, "notes_on_the_results": {"notes": ["The remaining notes are on the crystal's structure and ground state.", "Learned potentials relaxed some other structures of this formula and put them higher, and DFT didn't calculate them, so one may still be lower.", "At its size, the gap in r²SCAN is typically 20 to 40% too narrow, by our tests, and can be under half the real one."]}, "run_times": {"this_property": ["Our DFT code, r²SCAN single point with density of states (12 atoms, 180 k-points, 10×10×10 k-mesh for the density of states): 48 s on 16 vCPUs (AMD EPYC)."]}}